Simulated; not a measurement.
{"subject": "A step of wet etching: the Si–O bond of Si(CH₃)(OH)₂–OSi(OH)₃, attacked in water by F⁻, with 3 further water molecules", "context": "The cluster is a free molecule that stands for one site of a low-k organosilicate, with no lattice to hold it. The etchant is met in ammonium fluoride and buffered HF. Clusters and etchants are crossed systematically, so this needn't be a workable etch, and one step's rate isn't a film's etch rate.", "cluster_smiles": "C[Si:1](O)(O)[O:2][Si](O)(O)O", "etchant_smiles": "[F-:3]", "numbered_atoms": "1 is the centre, 2 leaves it, and 3 or an atom like it attacks. Protons on N, O, S and halogens are free to move, so the names are of the starting forms.", "total_charge": -1, "method": {"search": "A learned potential (OrbMol-v2), with a correction for the solvent that we fitted to DFT, searched at random for the complexes, intermediates and saddles, with protons passing directly or by way of the other molecules. It kept only paths on which the named etchant breaks the named bond, though a water may bind the centre too, and which leave the cluster's other bonds whole. So an attack by another of the molecules, on another bond or on a capping group may be faster. Most of that search ran on a quicker network that we taught to copy the potential, which then refined the lowest. All structures are closed shells, so no path by way of radicals, or of the solid's own electrons and holes, was searched.", "structures_and_vibrations": "B3LYP-D4 in PySCF, in a C-PCM continuum of water with SMD's radii (but at least 2 Å for metals), then converged the lowest candidates, followed each saddle downhill to both its ends by relaxations in short steps, and gave the vibrations, by differences of its forces. Its basis is def2-SVP on H to F, and def2-TZVP on heavier atoms without the main groups' f functions, with diffuse functions on N, chalcogens and halogens. Every structure, vibration and energy here is from DFT or beyond. ", "energies": "Final energies are single points by PySCF, in the def2-TZVPD basis with density fitting, in SMD's continuum of water at 25 °C, with SMD18's radii for Br and I and at least 2 Å for each metal. Elements past Kr have def2's scalar-relativistic core potentials, and there is no other relativity, no spin–orbit coupling and no counterpoise correction. The second continuum is C-PCM, with 1.2 times the van der Waals radii (1.32 Å for H, and at least 2.4 Å for metals) and no surface tensions. The values in a vacuum are on the same structures. There most ions with two or more negative charges don't bind their last electrons, which only the basis holds in. CCSD(T) is a composite estimate of its basis limit in a vacuum, with ωB97M-V's solvation energy added: Hartree–Fock in quadruple zeta, MP2's correlation extrapolated from triple and quadruple zeta (both by PySCF), and Psi4's DLPNO-CCSD(T) less its local MP2 in triple zeta, with its normal cut-offs, but for a tight one on pairs and looser ones on triples. The bases are jun-cc-pV(n+d)Z for H, B to F and Al to Cl, cc-pwCVnZ for the d block, and aug-cc-pwCVnZ less its highest diffuse shell for the heavier p block, with core potentials from Cu on. The d block's outer cores and the heavier p block's d shells are correlated, and other cores are frozen. On 14 small reactions of ours, the local approximation was 0.014 eV (0.6% of their mean size) from canonical CCSD(T) on average, and at most 0.04 eV (3%), and bound every complex a little too weakly.", "charges_and_bond_orders": "Charges, Wiberg's bond orders (both in intrinsic atomic orbitals) and frontier levels are ωB97M-V's in SMD. Atoms are numbered by their lines in that point's own structure, and angles are in degrees.", "free_energies": "A free energy adds to each method's energy the zero-point and thermal terms of a rigid rotor and harmonic oscillator, with Grimme's free-rotor entropy for soft modes, at 1 mol/L. Each state is the lowest arrangement that was found for it, with no symmetry number or entropy of conformers, so values are for one bond. Changes of conformer and of hydrogen bonds, the moves of protons away from an intermediate's centre or within the reactants' and products' complexes, and a metal's uptake of water are all taken to be fast.", "barriers_and_rates": "The barrier is the largest rise in free energy along the path, from the separate reactants, their complex, or any intermediate that is reached before that rise's top. B3LYP-D4, with estimated thermal terms, judges which minima off the path are so reached. But where such a minimum seemed deep enough to raise the barrier, and its way in lay within about 30 kJ/mol of that top, ωB97M-V at 25 °C settles it for all methods. Every method's barrier is along the path that is lowest by ωB97M-V, which needn't be its own lowest. Rates are Eyring's, with no tunnelling or recrossing. The continuum is that of pure water at 25 °C at every temperature, which is a rough stand-in for a hot or concentrated bath, and its own entropy is counted in the energy. Bringing molecules together costs a gas's entropy here, so a barrier from the separate reactants probably grows too fast with temperature, by roughly 15 kJ/mol in 100 K, and these rates give no reliable activation energy."}, "known_errors": "These calculations missed their check against measurements, in every method. On 31 measured rates of molecules in water, ωB97M-V's barriers are 13 kJ/mol (17%) off on average, which is over a hundredfold in rate. It orders 49 of 53 clearly different pairs of molecules' rates rightly, but its differences are about as far off as the measured ones are large. Against 19 etch rates of Si, Ge and their compounds, each taken as one site's barrier, it's 27 kJ/mol (30%) off, and orders only 16 of 21 clear pairs rightly, so it doesn't predict selectivities. Its 22 activation energies are 30 kJ/mol (51%) too low on average. No molecule tested an oxidation, fluoride's attack on Si, or any bond of Si or Ge but Si–O, and nothing tested HfO₂, ZrO₂, a low-k film or any III–V compound but AlN. For Si–O bonds, ωB97M-V's barriers are 13 kJ/mol (19%) too high on average for four methylsiloxanes with H₃O⁺ and OH⁻, but 30 (30%) too low against six etch rates of silica. In our own tests, three new searches in place of the one, with an earlier and less thorough way of following them up, moved 102 barriers by 4 kJ/mol (6%) on average, 13 of them by over 10, and by at most 26. Converging and vibrating the structures again in a triple-zeta basis on every atom moved 21 smaller cases' barriers by 1.2 kJ/mol (1.4%) on average, and by at most 4. The forces leave out the grid's response. Adding it, on a finer grid, moved 34 structures' free energies by 0.3 kJ/mol on average (0.4% of a typical barrier), and by at most 3.", "separate_reactants": {"about": "The zero of every level is the cluster alone at 1 mol/L, and the etchant together with its waters at 1 mol/L, each in the continuum.", "cluster": {"centre": "Si2", "centre's_charge": 1.86, "centre's_neighbours": [{"atoms": "Si2–O5", "group": "O(Si), which leaves", "length_ang": 1.644, "bond_order": 0.7, "charge": -1.02, "hydrogen_bonds_accepted": 0}, {"atoms": "Si2–C1", "group": "CH₃", "length_ang": 1.836, "bond_order": 0.81, "charge": -0.94, "angle_from_the_leaving_atom": 112}, {"atoms": "Si2–O3", "group": "OH", "length_ang": 1.657, "bond_order": 0.72, "charge": -0.9, "hydrogen_bonds_accepted": 1, "angle_from_the_leaving_atom": 102}, {"atoms": "Si2–O4", "group": "OH", "length_ang": 1.644, "bond_order": 0.77, "charge": -0.91, "hydrogen_bonds_accepted": 0, "angle_from_the_leaving_atom": 110}], "highest_filled_eV": -11.26, "lowest_empty_eV": 0.559}, "etchant_with_its_waters": {"molecules": "F⁻ + 3 H₂O", "highest_filled_eV": -11.043, "imaginary_modes_counted_as_real_per_cm": ["44i"]}}, "mechanism": "associative: the centre takes a new group, and the bond breaks afterwards", "lowest_path_found": [{"point": "the reactants' complex", "molecules": "Si₂CH₈O₆ + F⁻ + 3 H₂O", "free_energy_at_25_C_kJ_per_mol": {"ωB97M-V": 3.0, "PBE0-D3(BJ)": -4.1, "r²SCAN-D4": -9.8, "LC-ωPBE-D3(BJ)": 7.4, "ωB97M-V in C-PCM": -5.1}, "energy_without_thermal_terms_by_ωB97M-V_kJ_per_mol": -84.6, "centre": "Si2", "centre's_charge": 1.83, "centre's_neighbours": [{"atoms": "Si2–O5", "group": "O(Si), which leaves", "length_ang": 1.644, "bond_order": 0.7, "charge": -1.02, "hydrogen_bonds_accepted": 0}, {"atoms": "Si2–C1", "group": "CH₃", "length_ang": 1.838, "bond_order": 0.82, "charge": -0.93, "angle_from_the_leaving_atom": 110}, {"atoms": "Si2–O3", "group": "OH", "length_ang": 1.658, "bond_order": 0.72, "charge": -0.91, "hydrogen_bonds_accepted": 1, "angle_from_the_leaving_atom": 108}, {"atoms": "Si2–O4", "group": "OH", "length_ang": 1.641, "bond_order": 0.79, "charge": -0.94, "hydrogen_bonds_accepted": 0, "angle_from_the_leaving_atom": 109}]}, {"point": "saddle 1", "what": "Between the two ends of its descents, Si2–F10 forms.", "unstable_mode_per_cm": "116i", "that_mode_mostly_changes": ["Si2–F10"], "free_energy_at_25_C_kJ_per_mol": {"ωB97M-V": 45.9, "PBE0-D3(BJ)": 49.9, "r²SCAN-D4": 39.9, "LC-ωPBE-D3(BJ)": 55.5, "ωB97M-V in C-PCM": 42.0}, "energy_without_thermal_terms_by_ωB97M-V_kJ_per_mol": -40.9, "centre": "Si2", "centre's_charge": 1.82, "centre's_neighbours": [{"atoms": "Si2–O5", "group": "O(Si), which leaves", "length_ang": 1.654, "bond_order": 0.68, "charge": -1.01, "hydrogen_bonds_accepted": 0}, {"atoms": "Si2–C1", "group": "CH₃", "length_ang": 1.865, "bond_order": 0.78, "charge": -0.93, "angle_from_the_leaving_atom": 119}, {"atoms": "Si2–O3", "group": "OH", "length_ang": 1.669, "bond_order": 0.74, "charge": -0.92, "hydrogen_bonds_accepted": 0, "angle_from_the_leaving_atom": 117}, {"atoms": "Si2–O4", "group": "OH", "length_ang": 1.731, "bond_order": 0.59, "charge": -0.9, "hydrogen_bonds_accepted": 1, "angle_from_the_leaving_atom": 93}, {"atoms": "Si2–F10", "group": "F", "length_ang": 2.093, "bond_order": 0.26, "charge": -0.65, "hydrogen_bonds_accepted": 2, "angle_from_the_leaving_atom": 84}]}, {"point": "intermediate 1", "what": "an adduct", "molecules": "Si₂CH₈O₆F⁻ + 3 H₂O", "free_energy_at_25_C_kJ_per_mol": {"ωB97M-V": 33.6, "PBE0-D3(BJ)": 36.7, "r²SCAN-D4": 28.9, "LC-ωPBE-D3(BJ)": 42.5, "ωB97M-V in C-PCM": 25.5}, "energy_without_thermal_terms_by_ωB97M-V_kJ_per_mol": -55.5, "centre": "Si2", "centre's_charge": 1.82, "centre's_neighbours": [{"atoms": "Si2–O5", "group": "O(Si), which leaves", "length_ang": 1.778, "bond_order": 0.51, "charge": -1.03, "hydrogen_bonds_accepted": 1}, {"atoms": "Si2–C1", "group": "CH₃", "length_ang": 1.875, "bond_order": 0.76, "charge": -0.93, "angle_from_the_leaving_atom": 93}, {"atoms": "Si2–O3", "group": "OH", "length_ang": 1.7, "bond_order": 0.67, "charge": -0.89, "hydrogen_bonds_accepted": 1, "angle_from_the_leaving_atom": 90}, {"atoms": "Si2–O4", "group": "OH", "length_ang": 1.703, "bond_order": 0.67, "charge": -0.87, "hydrogen_bonds_accepted": 1, "angle_from_the_leaving_atom": 89}, {"atoms": "Si2–F10", "group": "F", "length_ang": 1.783, "bond_order": 0.45, "charge": -0.68, "hydrogen_bonds_accepted": 0, "angle_from_the_leaving_atom": 174}]}, {"point": "saddle 2", "what": "Between the two ends of its descents, Si2–O5 breaks.", "unstable_mode_per_cm": "137i", "that_mode_mostly_changes": ["Si2–O5"], "free_energy_at_25_C_kJ_per_mol": {"ωB97M-V": 59.8, "PBE0-D3(BJ)": 63.8, "r²SCAN-D4": 53.6, "LC-ωPBE-D3(BJ)": 70.6, "ωB97M-V in C-PCM": 57.0}, "energy_without_thermal_terms_by_ωB97M-V_kJ_per_mol": -25.0, "centre": "Si2", "centre's_charge": 1.84, "centre's_neighbours": [{"atoms": "Si2–O5", "group": "O(Si), which leaves", "length_ang": 2.27, "bond_order": 0.23, "charge": -1.04, "hydrogen_bonds_accepted": 2}, {"atoms": "Si2–C1", "group": "CH₃", "length_ang": 1.862, "bond_order": 0.78, "charge": -0.93, "angle_from_the_leaving_atom": 85}, {"atoms": "Si2–O3", "group": "OH", "length_ang": 1.658, "bond_order": 0.74, "charge": -0.92, "hydrogen_bonds_accepted": 0, "angle_from_the_leaving_atom": 84}, {"atoms": "Si2–O4", "group": "OH", "length_ang": 1.656, "bond_order": 0.75, "charge": -0.93, "hydrogen_bonds_accepted": 0, "angle_from_the_leaving_atom": 87}, {"atoms": "Si2–F10", "group": "F", "length_ang": 1.682, "bond_order": 0.52, "charge": -0.65, "hydrogen_bonds_accepted": 0, "angle_from_the_leaving_atom": 176}]}, {"point": "the products' complex", "molecules": "SiCH₅O₂F + SiH₃O₄⁻ + 3 H₂O", "free_energy_at_25_C_kJ_per_mol": {"ωB97M-V": 36.9, "PBE0-D3(BJ)": 29.3, "r²SCAN-D4": 20.6, "LC-ωPBE-D3(BJ)": 45.6, "ωB97M-V in C-PCM": 34.2}, "energy_without_thermal_terms_by_ωB97M-V_kJ_per_mol": -46.4, "centre": "Si2", "centre's_charge": 1.87, "centre's_neighbours": [{"atoms": "Si2–O5", "group": "O(Si), which leaves", "length_ang": 3.493, "bond_order": 0, "charge": -1.08, "hydrogen_bonds_accepted": 2}, {"atoms": "Si2–C1", "group": "CH₃", "length_ang": 1.838, "bond_order": 0.81, "charge": -0.94}, {"atoms": "Si2–O3", "group": "OH", "length_ang": 1.64, "bond_order": 0.75, "charge": -0.92, "hydrogen_bonds_accepted": 1}, {"atoms": "Si2–O4", "group": "OH", "length_ang": 1.618, "bond_order": 0.84, "charge": -0.96, "hydrogen_bonds_accepted": 0}, {"atoms": "Si2–F10", "group": "F", "length_ang": 1.641, "bond_order": 0.59, "charge": -0.59, "hydrogen_bonds_accepted": 0}]}], "barrier": {"at_25_C_kJ_per_mol": {"ωB97M-V": 59.8, "PBE0-D3(BJ)": 67.9, "r²SCAN-D4": 63.4, "LC-ωPBE-D3(BJ)": 70.6, "ωB97M-V in C-PCM": 62.1}, "range_over_the_methods_kJ_per_mol": 10.8, "that_range_as_percent_of_ωB97M-V's_barrier": 18, "by_ωB97M-V_it_runs": "from the separate reactants to saddle 2", "its_parts_by_ωB97M-V_kJ_per_mol": {"energy_in_a_vacuum": -94.6, "the_continuum": 69.6, "zero_point_energy": 19.2, "thermal_enthalpy": -6.6, "minus_T_times_entropy": 72.1}, "the_same_rise_by_the_structures'_B3LYP-D4_kJ_per_mol": 68.5}, "rates": [{"celsius": 25, "barrier_by_ωB97M-V_kJ_per_mol": 59.8, "log10_of_the_rate_per_second_with_1_mol_per_L_of_etchant": {"ωB97M-V": 2.3, "PBE0-D3(BJ)": 0.9, "r²SCAN-D4": 1.7, "LC-ωPBE-D3(BJ)": 0.4, "ωB97M-V in C-PCM": 1.9}, "log10_of_the_dilute_rate_constant_from_the_separate_reactants_by_ωB97M-V_L_per_mol_s": 2.3}, {"celsius": 80, "barrier_by_ωB97M-V_kJ_per_mol": 72.6, "log10_of_the_rate_per_second_with_1_mol_per_L_of_etchant": {"ωB97M-V": 2.1, "PBE0-D3(BJ)": 1.5, "r²SCAN-D4": 3.0, "LC-ωPBE-D3(BJ)": 0.5, "ωB97M-V in C-PCM": 2.5}}], "net_reaction": {"about": "That bond's reaction with the neutral reagent, between separate molecules in the continuum with no explicit water, each at 1 mol/L but for water, which is pure. Against eight measured equilibria, ωB97M-V's net reactions are 28 kJ/mol (109%) too favourable for the four in which HF replaces a borate's OH, and 6 (47%) off on average for the rest. Against the NBS tables (Wagman et al., J. Phys. Chem. Ref. Data 11, Suppl. 2, 1982), ωB97M-V in SMD hydrates a lone HF 14 kJ/mol (43%) too weakly, and a water 4 kJ/mol (16%) too strongly, which by itself makes the side with HF too high.", "smiles": "C[Si](O)(O)O[Si](O)(O)O + F >> C[Si](O)(O)F + O[Si](O)(O)O", "free_energy_at_25_C_kJ_per_mol": {"ωB97M-V": -35.1, "PBE0-D3(BJ)": -32.9, "r²SCAN-D4": -37.4, "LC-ωPBE-D3(BJ)": -32.6, "CCSD(T)": -33.5, "ωB97M-V in C-PCM": -30.2}, "energy_without_thermal_terms_by_ωB97M-V_kJ_per_mol": -24.3}, "starts_in_the_search": 9631, "series": ["Si–OSi(OH)₃, with OH or CH₃ on the centre, in which what changes is the number of CH₃ groups on the centre", "Si(CH₃)(OH)₂–OSi(OH)₃ with each etchant"], "structures_ang": {"the separate cluster": ["C 2.202 -0.424 -1.219", "Si 0.747 -0.861 -0.187", "O -0.533 -1.465 -1.049", "O 1.252 -1.930 0.954", "O 0.080 0.462 0.525", "Si -1.331 1.271 0.646", "O -1.255 2.757 -0.022", "O -1.730 1.491 2.215", "O -2.477 0.441 -0.173", "H 3.002 0.012 -0.599", "H 1.919 0.311 -1.988", "H 2.605 -1.317 -1.722", "H -0.440 -2.293 -1.544", "H 0.608 -2.295 1.581", "H -0.762 3.458 0.430", "H -1.741 0.724 2.807", "H -2.147 -0.343 -0.656"], "the reactants' complex": ["C 0.742 1.861 -2.521", "Si 0.828 0.941 -0.932", "O 1.066 -0.666 -1.266", "O 2.048 1.512 0.004", "O -0.592 1.072 -0.115", "Si -1.459 1.083 1.266", "O -0.466 1.226 2.549", "O -2.523 2.334 1.284", "O -2.431 -0.223 1.330", "F 1.896 0.319 2.288", "O -1.263 -2.550 0.732", "O -1.106 -2.200 -2.040", "O 1.420 -1.921 1.127", "H 0.525 2.926 -2.342", "H 1.695 1.789 -3.069", "H -0.055 1.450 -3.161", "H 1.265 -1.230 -0.474", "H 2.098 1.111 0.920", "H 0.471 0.861 2.488", "H -2.164 3.226 1.398", "H -0.315 -2.399 0.952", "H -2.017 -1.110 1.130", "H -1.285 -2.517 -0.252", "H -1.818 -1.619 -2.351", "H -0.338 -1.600 -1.890", "H 2.124 -2.568 1.279", "H 1.656 -1.108 1.666"], "saddle 1": ["C 1.704 -0.918 -1.391", "Si 1.330 -0.483 0.384", "O 1.945 -1.409 1.628", "O 2.408 0.847 0.636", "O -0.016 0.416 0.719", "Si -1.303 1.242 0.212", "O -2.486 0.874 1.305", "O -1.760 0.832 -1.303", "O -1.028 2.849 0.239", "F -0.021 -2.078 0.268", "O -1.997 -1.869 2.076", "O 1.602 3.318 -0.053", "O -1.778 -1.839 -1.637", "H 0.846 -0.648 -2.028", "H 2.585 -0.375 -1.765", "H 1.876 -1.998 -1.515", "H 1.490 -2.262 1.698", "H 3.341 0.657 0.468", "H -3.392 1.167 1.126", "H -1.838 -0.143 -1.489", "H -0.077 3.116 0.103", "H -2.285 -0.949 1.922", "H -1.252 -1.982 1.441", "H 1.858 3.475 -0.974", "H 1.957 2.413 0.166", "H -1.107 -2.015 -0.922", "H -2.601 -2.236 -1.317"], "intermediate 1": ["C -2.466 -1.116 0.095", "Si -0.862 -1.297 1.048", "O 0.126 -2.660 0.805", "O -0.418 -0.122 2.198", "O 0.067 -0.395 -0.170", "Si 1.441 -0.488 -1.019", "O 1.237 -0.154 -2.611", "O 2.526 0.601 -0.437", "O 2.029 -2.024 -0.959", "F -1.654 -2.190 2.373", "O 0.292 2.389 -2.955", "O 1.895 1.260 2.117", "O -0.882 2.164 -0.483", "H -3.330 -1.589 0.583", "H -2.695 -0.047 -0.053", "H -2.348 -1.552 -0.911", "H -0.087 -3.398 1.393", "H -0.753 -0.324 3.083", "H 0.954 0.771 -2.821", "H 2.372 0.881 0.503", "H 1.488 -2.547 -0.320", "H -0.602 1.230 -0.311", "H 0.987 3.063 -2.903", "H 1.678 2.201 2.189", "H 1.022 0.787 2.172", "H -0.169 2.428 -2.080", "H -1.849 2.128 -0.527"], "saddle 2": ["C -1.621 -0.763 1.470", "Si -1.546 1.076 1.194", "O -0.380 1.990 1.939", "O -2.335 1.726 -0.109", "O 0.133 0.573 -0.248", "Si 0.029 -0.007 -1.733", "O -1.165 0.867 -2.487", "O 1.455 0.144 -2.563", "O -0.382 -1.584 -1.877", "F -2.734 1.540 2.290", "O 0.975 -3.181 -0.140", "O 1.851 -0.950 1.179", "O 1.934 2.458 0.233", "H -2.441 -1.024 2.156", "H -0.679 -1.132 1.901", "H -1.776 -1.297 0.521", "H 0.469 2.112 1.478", "H -1.984 1.531 -1.000", "H -1.559 0.540 -3.309", "H 1.913 0.996 -2.505", "H 0.084 -2.225 -1.280", "H 1.350 -2.451 0.417", "H 0.364 -3.654 0.446", "H 2.737 -0.678 0.897", "H 1.227 -0.345 0.691", "H 2.745 2.013 0.521", "H 1.338 1.724 -0.082"], "the products' complex": ["C -1.259 3.159 1.891", "Si -0.837 1.562 1.086", "O 0.532 1.632 0.186", "O -2.071 0.997 0.207", "O -1.457 -1.051 -1.146", "Si -0.429 -0.890 -2.353", "O -1.067 -1.121 -3.868", "O 0.244 0.627 -2.384", "O 0.765 -2.034 -2.365", "F -0.506 0.474 2.269", "O 1.855 -2.258 0.179", "O 2.697 0.257 0.794", "O -0.675 -2.281 1.050", "H -0.440 3.494 2.547", "H -2.175 3.063 2.497", "H -1.430 3.937 1.130", "H 1.358 1.137 0.470", "H -1.866 0.164 -0.381", "H -1.798 -0.539 -4.122", "H 0.360 1.051 -1.504", "H 1.231 -2.172 -1.509", "H 2.370 -3.035 0.443", "H 0.958 -2.356 0.608", "H 2.923 0.292 1.736", "H 2.451 -0.687 0.620", "H -0.724 -1.578 1.717", "H -1.008 -1.844 0.203"]}, "run_times": ["search by a learned potential (OrbMol-v2) plus a model of solvation (27 atoms): 1,022 s on 32 vCPUs (AMD EPYC).", "convergence of saddles, with the descents to their ends, by B3LYP-D4 in C-PCM water, in PySCF, 2 runs (27 atoms): 622 to 689 s each on 8 vCPUs (AMD EPYC).", "relaxation of the lowest candidates by B3LYP-D4 in C-PCM water, in PySCF, 4 runs (17 to 27 atoms): 182 to 445 s each on 8 vCPUs (AMD EPYC, Intel Xeon).", "vibrations by B3LYP-D4 in C-PCM water, in PySCF, 5 runs (27 atoms): 442 to 688 s each on 32 vCPUs (AMD EPYC, Intel Xeon).", "search by a learned potential (OrbMol-v2) plus a model of solvation, 2 runs (10 to 17 atoms): 170 s each on 16 vCPUs (Intel Xeon).", "vibrations by B3LYP-D4 in C-PCM water, in PySCF (17 atoms): 207 s on 16 vCPUs (AMD EPYC).", "relaxation of the lowest candidates by B3LYP-D4 in C-PCM water, in PySCF, 4 runs (2 to 10 atoms): 12 to 149 s each on 4 vCPUs (AMD EPYC, Intel Xeon).", "vibrations by B3LYP-D4 in C-PCM water, in PySCF, 4 runs (2 to 10 atoms): 7 to 127 s each on 4 vCPUs (AMD EPYC, Intel Xeon).", "search by a learned potential (OrbMol-v2) plus a model of solvation, 3 runs (2 to 10 atoms): 11 to 208 s each on 4 vCPUs (AMD EPYC).", "def2-TZVPD single points in PySCF, in four functionals in SMD water, and in ωB97M-V also in C-PCM and a vacuum, 5 runs (27 atoms): 583 to 791 s each on 8 vCPUs (AMD EPYC, Intel Xeon).", "def2-TZVPD single points in PySCF, in four functionals in SMD water, and in ωB97M-V also in C-PCM and a vacuum, 5 runs (2 to 17 atoms): 11 to 350 s each on 4 vCPUs (AMD EPYC, Intel Xeon)."]}